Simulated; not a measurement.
{"formula": "ScPdBi", "space_group": "F-43m", "property": "band gap under pressure", "method": {"name": "r²SCAN, from cells of slightly less and more volume with the shape and atoms relaxed, at 0 K", "program": "dft", "known_error": "In our tests of r²SCAN on nine mostly stiff crystals without moments, the gap's dE/d ln V was on average 1.0 eV from the measured one and its dE/dP 7 meV per GPa, though a soft crystal's error per GPa can be many times that."}, "notes": ["The remaining notes are on the crystal's structure and ground state.", "The ground state's two gaps alone don't show whether spin–orbit coupling has inverted the bands.", "Without spin–orbit coupling, the gap in r²SCAN of a compound of Pb, Bi or Po can be far wider than the real one, as it is in PbTe and Bi₂Te₃."], "caution": "Some of these results are doubtful; see the notes after them.", "values": {"gap_slope_with_pressure_meV_per_GPa": 2.7, "gap_slope_with_log_volume_eV": -0.26, "least_direct_gap_slope_with_log_volume_eV": -6.81, "hydrostatic_bulk_modulus_GPa": 96.5}, "structure": {"cell": {"a": 6.469}, "sites": [["Sc", "4a", 0, 0, 0], ["Pd", "4c", 0.25, 0.25, 0.25], ["Bi", "4b", 0.5, 0.5, 0.5]], "relaxed_in": "r²SCAN", "starting_structure": "a calculated one from the Materials Project"}, "ground_state": {"method": "r²SCAN", "program": "dft", "energy_above_hull_meV_per_atom": 0, "band_gap_eV": 0.25, "band_gap_with_spin_orbit_eV": 0.17, "magnetic_order": "none"}, "notes_on_the_results": {"notes": ["With 1% less and more volume (steps of 0.01 in ln V), and the shape and atoms relaxed, the pressure changes by +0.99 and −0.94 GPa, which is a bulk modulus of 96.5 GPa.", "The r²SCAN gap changes by +3 meV when squeezed and by −3 meV when stretched, so dE/d ln V is −0.26 eV and dE/dP is 2.7 meV per GPa.", "The least direct gap changes by +69 meV when squeezed and by −67 meV when stretched, so its dE/d ln V is −6.81 eV and its dE/dP is 70.6 meV per GPa.", "A slope of under 1 eV in the volume is within the method's error, so even its sign is unsure.", "Spin–orbit coupling may invert the bands, and these values, which leave it out, could then be far off."]}, "run_times": {"this_property": ["r²SCAN relaxation in a fixed cell, 3 runs (3 atoms, 8×8×8 k-mesh, 1 step): 5 to 6 s each on 4 vCPUs (AMD EPYC), summing to 16 s.", "r²SCAN single point with band energies, 2 runs (3 atoms, 7×7×7 k-mesh, bands at 72 k-points): 5 s each on 4 vCPUs (AMD EPYC).", "Together these used 1.7 vCPU-minutes."]}}